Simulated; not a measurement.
{"formula": "MgCO3", "space_group": "R-3c", "property": "point defect", "of": {"defect": "interstitial O"}, "method": {"name": "DD-RSH-CAM supercell at one k-point, with the atoms held where r²SCAN left them after a search in PBEsol, and corrected for its size", "program": "VASP 6.6.1, with our DFT code for the band gap and the permittivities, and pydefect 0.10.1 for the correction", "known_error": "This sort of defect wasn't checked systematically, but donors' levels deeper than 0.1 eV were 0.4 eV from measured ones on average, and anion vacancies' 0.2 eV."}, "notes": ["Charges from +2 to −2 were calculated, in a supercell of 110 atoms whose images lie 10.3 Å apart. There, at one mean-value k-point, away from Γ, VASP relaxed 16 defect structures with PBEsol, and then, with r²SCAN, the best at each charge that the defect held. A relaxation stops, often at its first step in the second functional, once it is predicted to gain under 4 meV more in the first or 8 meV in the second, and that gain is counted. One that runs out of steps may have up to 50 meV left. The size correction (after Kumagai and Oba) uses a static permittivity of 5.5 to 7.1 by axis.", "Each charge's spin was chosen at a k-point that splits degenerate levels, and in PBEsol unless another came close there, so a higher one may be the true one. Only its likeliest places were calculated, so a lower one may have been missed. Only the nearest neighbours are listed, so longer bonds may be left out.", "In our tests on nine oxides of Zn, Cd or main-group metals, DD-RSH-CAM's gap was always wider than the measured one, by 0.7 eV on average. So this gap may be too wide, and levels may lie nearer one edge or both than is given.", "The remaining notes are on the crystal's structure and ground state.", "The gap in r²SCAN is typically 20 to 30% too narrow, by our tests."], "caution": "Some of these results are doubtful; see the notes after them.", "values": {"host_band_gap_eV": 10.14, "stable_charges": [1, 0, -2], "transition_levels": [{"charges": "+1/0", "above_valence_band_eV": 2.54, "below_conduction_band_eV": 7.61}, {"charges": "0/-2", "above_valence_band_eV": 5.6, "below_conduction_band_eV": 4.55}]}, "structure": {"cell": {"a": 4.636, "c": 14.949}, "sites": [["Mg", "6b", 0, 0, 0], ["C", "6a", 0, 0, 0.25], ["O", "18e", 0.277, 0, 0.25]], "relaxed_in": "r²SCAN", "starting_structure": "a measured one from the Crystallography Open Database"}, "ground_state": {"method": "r²SCAN", "program": "our DFT code", "energy_above_hull_meV_per_atom": 0, "magnetic_order": "none"}, "notes_on_the_results": {"notes": ["VASP then ran DD-RSH-CAM on five of the defect's structures and on the perfect cell, with the atoms held. Those are the states that were stable in r²SCAN or might become so, and the hybrid hasn't tested any other charge. The valence-band top is the perfect cell's highest level, moved by r²SCAN's step from its k-point to the true top, and the gap of 10.1 eV is DD-RSH-CAM's by our DFT code. DD-RSH-CAM's share of exact exchange falls from 100% at short range to 38% at long range, which is the inverse of the crystal's electronic permittivity, and is half way between at 0.3 Å.", "As the Fermi level rises through the gap, the defect's charge goes from +1 to 0, then −2. (+1/0) lies 2.54 eV above the valence-band top and 7.61 eV below the conduction-band bottom. (0/−2) lies 5.60 eV above the valence-band top and 4.55 eV below the conduction-band bottom. It takes more than one electron at once (negative U), and there the charge −1 lies 0.12 eV higher.", "Counting from the valence-band top, the study from r²SCAN's energies, in HSE06's gap of 7.2 eV, has (+1/0) at 1.03 eV; (0/−2) at 3.66 eV. That puts (+1/0) 6.14 eV and (0/−2) 3.51 eV below HSE06's conduction-band bottom.", "At a charge of −2, it has 1 C at 1.39 Å and 2 Mg at 2.08 Å, and one O atom has moved 0.9 Å away from it. At a charge of 0, it has 1 C at 1.31 Å and 1 O at 1.41 Å, and one O atom has moved 0.7 Å away from it. At a charge of +1, with one unpaired electron and 76% of the atoms' spin on one O, it has 1 O at 1.37 Å.", "At a charge of +1, DD-RSH-CAM leaves a force of 3.2 eV/Å, net of any in the perfect cell, on an atom, so that state might gain up to some tenths of an eV by relaxing.", "The remaining notes are on the crystal's structure and ground state.", "Learned potentials relaxed some other structures of this formula and put them higher, and DFT didn't calculate them, so one may still be lower."]}, "run_times": {"this_property": ["Our DFT code, r²SCAN DFPT permittivity and Born charges with their ground state (10 atoms, 100 k-points, further k-points of its own for the field's response): 10 s on 4 vCPUs (AMD EPYC).", "Our DFT code, RPA@r²SCAN dielectric matrix at one q-point with its ground state (10 atoms, 9 k-points, 833 empty bands, 150 eV screening cutoff): 8 s on 4 vCPUs (AMD EPYC).", "Our DFT code, DD-RSH-CAM single point (10 atoms, 4×4×4 k-mesh): 11 s on 16 vCPUs (AMD EPYC).", "Our DFT code, DD-RSH-CAM's screened stand-in single point with band energies (10 atoms, 4×4×4 k-mesh, bands at 4 k-points): 21 s on 16 vCPUs (AMD EPYC).", "Our DFT code, r²SCAN single point (10 atoms, 100 k-points): 6 s on 4 vCPUs (AMD EPYC).", "Our DFT code, HSE06 single point with band energies (10 atoms, 4×4×4 k-mesh, bands at 4 k-points): 15 s on 16 vCPUs (AMD EPYC).", "Our DFT code, r²SCAN single point with band energies (10 atoms, 200 k-points, bands at 4 k-points): 4 s on 4 vCPUs (AMD EPYC).", "Our DFT code, r²SCAN DFPT Γ-point phonons, permittivity and Born charges with their ground state (10 atoms, 100 k-points, further k-points of its own for the field's response): 9 s on 16 vCPUs (AMD EPYC).", "pydefect, finite-size charge corrections, 19 runs: 2 to 3 s each on 4 vCPUs (AMD EPYC), summing to 55 s.", "Its runs, timed or not, include those on the perfect crystal, and the semilocal search for the defect's structures."]}}